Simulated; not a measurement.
{"formula": "W2B3", "space_group": "Imm2", "property": "optical response and colour of a metal", "method": {"name": "r²SCAN", "program": "dft", "known_error": "In our tests on 21 metals, its reflectance near 633 nm missed the measured one by 4 percentage points in the median, but by 19 to 28 in copper, TiN and AuAl₂, and in an earlier test by 38 in VN."}, "notes": ["The spectrum is that of independent particles, without local fields or spin–orbit coupling. The free electrons' damping isn't calculated, but taken as 0.1 eV. The transitions between bands are smeared by 0.1 eV, and their lifetimes, which would smooth peaks and dips, are left out.", "A reflectance is a flat surface's at normal incidence, and the colour is that of its mirror reflection in daylight. They and ε are means over polarisations. The film is free-standing and has that mean ε, and the sunlight is AM1.5G. The sphere is far smaller than the wavelength, and a value for a range is a mean over photon energy. The dip is the lowest clear local minimum from 390 to 750 nm, and its place is only rough.", "The lowest plasmon is taken as the first energy at which ε₁ rises through zero with an ε₂ under 2, or under 5 if that zero is sharp."], "values": {"unscreened_plasma_energy_of_free_electrons_eV": 5.6, "least_unscreened_plasma_energy_over_polarisations_eV": 5.4, "polarisation_of_plasmon_and_onset": "none, as they are those of the mean ε", "lowest_plasmon_eV": null, "interband_onset_eV": null, "reflectance_percent": {"450 nm": 42, "550 nm": 53, "633 nm": 56, "650 nm": 56}, "permittivity_at_633_nm": {"ε1": -0.26, "ε2": 23}, "dip_in_reflectance": {"wavelength_nm": 450, "reflectance_percent": 42}, "interband_ε2": {"0.5 eV": 35, "0.75 eV": 41, "1 eV": 41, "1.25 eV": 29, "1.5 eV": 22, "2 eV": 22, "3 eV": 14, "5 eV": 10}, "plasmonic_quality_−ε1/ε2_at_633_nm": 0.01, "colour_CIELAB": {"L*": 78, "a*": 0, "b*": 10, "C*": 10}, "sunlight_absorbed_by_an_opaque_piece_percent": 42, "daylight_through_a_10_nm_film_percent": 24, "width_of_hyperbolic_range_eV": 0.0, "absorption_of_a_small_sphere_in_water_um2_per_um3": {"400 to 700 nm": 13, "700 to 1350 nm": 5.2}, "mean_interband_ε2_from_800_to_2500_nm": 35}, "structure": {"cell": {"a": 3.034, "b": 3.081, "c": 10.373}, "sites": [["W", "2a", 0, 0, 0], ["W", "2b", 0, 0.5, 0.2444], ["B", "2a", 0, 0, 0.4128], ["B", "2a", 0, 0, 0.5838], ["B", "2b", 0, 0.5, 0.8215]], "relaxed_in": "r²SCAN", "starting_structure": "a calculated one from the Alexandria database"}, "ground_state": {"method": "r²SCAN", "program": "dft", "energy_above_hull_meV_per_atom": 73, "magnetic_order": "none"}, "notes_on_the_results": {"notes": ["The free electrons' plasma energy is 5.60 eV (5.8 along a, 5.6 along b and 5.4 along c). The mean ε₁ first rises through zero at 1.58 eV, but with an ε₂ of 22 that is too damped to count as a plasmon. The mean ε has no plasmon up to 24 eV.", "Up to 8 eV, the mean ε₂ of the transitions between bands has a local peak of 42 at 0.7 eV. It is already over 1 at 0.3 eV, the lowest energy that is looked at, so no onset is given.", "At 633 nm, by axis, ε is −8.1 + 24i along a, 2.7 + 29i along b and 4.6 + 17i along c. Depending on the polarisation, it reflects 64% along a, 58% along b and 47% along c, a contrast of 16 points by the unrounded values.", "Between 0.5 and 5 eV, a small sphere of it in water absorbs with its most prominent peak at 2.56 eV, where its cross-section for each volume is 18 μm² per μm³ and ε is 0.12 + 9.5i for the polarisation that absorbs most. By 5 eV that cross-section has risen further, to 41. The sphere's plasmon needs ε₁ near −3.5 and a small ε₂.", "From 3.89 eV to 5.18 eV, ε₁ is negative for one polarisation and positive for another, and that is the widest of several such stretches. But to count as hyperbolic it has to be larger in size than ε₂ in both, and no such range is 0.05 eV wide. Within that stretch it comes nearest at 4.88 eV, where ε is 2.6 + 11i along a, −3.3 + 11i along b and 4.1 + 11i along c."]}, "run_times": {"this_property": ["r²SCAN single point with independent-particle optics (5 atoms, 1,200 k-points, 28 empty bands): 13 min on 4 vCPUs (Intel Xeon)."]}}